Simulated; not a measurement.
{"formula": "CaVO2(PO4)", "space_group": "P2_1/c", "property": "band gap under pressure", "method": {"name": "r²SCAN, from cells of slightly less and more volume with the shape and atoms relaxed, at 0 K", "program": "dft", "known_error": "In our tests of r²SCAN on nine mostly stiff crystals without moments, the gap's dE/d ln V was on average 1.0 eV from the measured one and its dE/dP 7 meV per GPa, though a soft crystal's error per GPa can be many times that."}, "notes": ["The remaining notes are on the crystal's structure and ground state.", "In our tests on thirteen oxides of pentavalent V, the gap in r²SCAN was from 13% narrower than the measured one to 30% wider, and more often wider."], "values": {"gap_slope_with_pressure_meV_per_GPa": 16.0, "gap_slope_with_log_volume_eV": -1.41, "least_direct_gap_slope_with_log_volume_eV": -1.87, "hydrostatic_bulk_modulus_GPa": 88.2}, "structure": {"cell": {"a": 5.366, "b": 9.492, "c": 8.367, "beta": 94.83}, "sites": [["Ca", "4e", 0.1161, 0.1888, 0.4443], ["V", "4e", 0.3349, 0.5951, 0.4102], ["P", "4e", 0.3377, 0.5954, 0.7911], ["O", "4e", 0.0673, 0.6494, 0.3258], ["O", "4e", 0.1207, 0.561, 0.8883], ["O", "4e", 0.2475, 0.6559, 0.6221], ["O", "4e", 0.3067, 0.077, 0.9541], ["O", "4e", 0.489, 0.2064, 0.6227], ["O", "4e", 0.4803, 0.0457, 0.2718]], "relaxed_in": "r²SCAN", "starting_structure": "a guess, made by putting other elements into another crystal's structure, and relaxing or resizing it with learned potentials"}, "ground_state": {"method": "r²SCAN", "program": "dft", "energy_above_hull_meV_per_atom": 0, "band_gap_eV": 2.65, "magnetic_order": "none"}, "notes_on_the_results": {"notes": ["With 2% less and more volume (steps of 0.02 in ln V), and the shape and atoms relaxed, the pressure changes by +1.85 and −1.68 GPa, which is a bulk modulus of 88.2 GPa. Each 1% of volume changes a by 0.61%, b by 0.19% and c by 0.21%, and the angles too.", "The r²SCAN gap changes by +28 meV when squeezed and by −28 meV when stretched, so dE/d ln V is −1.41 eV and dE/dP is 16.0 meV per GPa.", "The least direct gap changes by +38 meV when squeezed and by −37 meV when stretched, so its dE/d ln V is −1.87 eV and its dE/dP is 21.2 meV per GPa."]}, "run_times": {"this_property": ["r²SCAN relaxation in a fixed cell, 9 runs (36 atoms, 84 k-points): from 20 s (2 steps) to 69 s (7 steps) on 16 vCPUs (AMD EPYC), summing to 6.2 min.", "r²SCAN single point with band energies, 3 runs (36 atoms, 24 k-points, bands at 69 k-points): 18 to 27 s each on 16 vCPUs (AMD EPYC), summing to 67 s.", "Together these used 2.0 vCPU-hours."]}}